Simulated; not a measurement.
{"formula": "Rb2(H3PO4)(SeO4)", "space_group": "Pc", "property": "refractive index and optical absorption", "method": {"name": "r²SCAN by independent particles, moved to HSE06's gap, without excitons, local fields, phonons or spin–orbit coupling", "program": "dft", "known_error": "In our tests on 54 crystals with direct gaps over 1.2 eV, it missed the refractive index measured below the gap by 3% on average, while Abbe numbers were about a quarter too high, and absorption near the edge was often only half the measured."}, "notes": ["The onsets share the error of HSE06's gap. In our tests on 19 crystals other than halides to which it gave over 6 eV, HSE06 missed the measured gap, mostly an edge of absorption, by 0.65 eV on average, and was usually too narrow.", "The remaining notes are on the crystal's structure and ground state.", "The gap in r²SCAN is typically 20 to 30% too narrow, by our tests."], "caution": "The crystal's structure or ground state is in some doubt; see the notes after the results.", "values": {"refractive_index_at_long_wavelengths": 1.54, "electronic_permittivity": 2.38, "refractive_index_at_589_nm": 1.56, "refractive_index_at_589_nm_by_polarisation": {"at 19° from c": 1.53, "at 57° from a": 1.56, "along b": 1.57}, "birefringence_at_long_wavelengths": 0.038, "birefringence_at_589_nm": 0.039, "abbe_number": 70, "onset_of_direct_absorption_at_1_per_μm_eV": 7.09, "onset_above_band_gap_eV": 0.67, "onset_of_direct_absorption_at_10_per_μm_eV": 7.61, "direct_absorption_at_589_nm_per_μm": 0, "efficiency_of_an_ideal_solar_cell_0.5_μm_thick_by_direct_absorption_percent": 0.0}, "structure": {"cell": {"a": 7.478, "b": 7.7, "c": 9.683, "beta": 128.17}, "sites": [["Rb", "2a", 0, 0.0689, 0], ["Rb", "2a", 0.2165, 0.4373, 0.436], ["H", "2a", 0.5089, 0.3417, 0.8344], ["H", "2a", 0.6421, 0.2626, 0.2519], ["H", "2a", 0.7306, 0.2267, 0.6061], ["P", "2a", 0.762, 0.4449, 0.4727], ["Se", "2a", 0.469, 0.0626, 0.9695], ["O", "2a", 0.2641, 0.0791, 0.3829], ["O", "2a", 0.4327, 0.2181, 0.0687], ["O", "2a", 0.4662, 0.1527, 0.8125], ["O", "2a", 0.5202, 0.4756, 0.8333], ["O", "2a", 0.7202, 0.0285, 0.6138], ["O", "2a", 0.7846, 0.2935, 0.3761], ["O", "2a", 0.7589, 0.3571, 0.618], ["O", "2a", 0.9509, 0.4282, 0.0537]], "relaxed_in": "r²SCAN", "starting_structure": "a calculated one from the Materials Project"}, "ground_state": {"method": "r²SCAN", "program": "dft", "energy_above_hull_meV_per_atom": 0, "magnetic_order": "none"}, "notes_on_the_results": {"notes": ["Every transition is moved up by 1.27 eV, which makes the least direct gap 6.49 eV, as in HSE06. The band gap in HSE06 is 6.42 eV, and without phonons nothing is absorbed between the two.", "The transition across r²SCAN's least direct gap, at Γ, is weak: its Kane energy 2|p|²/m is 0.08 eV, as a mean over polarisations. That is summed over the 2 transitions within about 0.03 eV of the lowest. The first transition at that point whose mean Kane energy is 1 eV or more lies 0.77 eV higher.", "Direct absorption that is under 1 per μm, but can still matter in a thick piece, begins at the least direct gap of 6.49 eV.", "Some polarisation reaches 1 per μm at 6.94 eV, and at 7.13 eV all of them do, a spread of 0.19 eV. The first polarisation lies at 57° from a and the last along b, 90° apart.", "Up to 13 eV, the mean ε₂, smoothed, has peaks of 1.6 at 8.5 eV, 2.0 at 9.9 eV and 2.4 at 11.9 eV.", "The remaining notes are on the crystal's structure and ground state.", "Learned potentials relaxed some other structures of this formula and put them higher, and DFT didn't calculate them, so one may still be lower."]}, "run_times": {"this_property": ["HSE06 single point with band energies (30 atoms, 12 k-points, bands at 6 k-points): 41 s on 16 vCPUs (AMD EPYC).", "r²SCAN single point with independent-particle optics, 2 runs (30 atoms, 36 k-points): 60 s (1 k-point for the optics, 58 empty bands) and 12 min (93 empty bands) on 4 vCPUs (AMD EPYC).", "Together these used 64 vCPU-minutes."]}}